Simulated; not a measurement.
{"material": "amorphous Nb₃₅Ti₃₅Zr₃₀ oxide", "nominal_atomic_percent": {"Nb": 11.02, "O": 68.5, "Ti": 11.02, "Zr": 9.45}, "how_its_cells_were_made": "The learned potential PET-MAD-S 1.6 cooled 6 melts of about 100 atoms (starting temperature 3600 to 4300 K) at 78 to 95 K/ps, with its pressure corrected to DFT's, to 45% of their starting temperature, and then to 300 K in a few ps. VASP, in r²SCAN+rVV10 without spin, then relaxed each glass's atoms and volume at 0 K. Springs kept the hot anions from pairing. So fast a quench leaves more disorder than a real glass has, and the composition may really crystallise or unmix.", "cell": "Number 5 of 6. One cell's values scatter about the glass's.", "atoms_in_the_cell": {"Nb": 12, "O": 70, "Ti": 11, "Zr": 9}, "structure": {"method": "A learned potential's quench, last relaxed in r²SCAN+rVV10 by our DFT code.", "cubic_cell_side_angstrom": 11.046, "positions_angstrom": {"Nb": [[7.1, 10.45, 4.86], [6.39, 4.55, 7.71], [4.68, 6.15, 1.78], [3.59, 10.04, 7.94], [9.23, 8.75, 10.03], [8.95, 2.35, 4.01], [8.91, 5.72, 4.14], [10.1, 6.81, 1.41], [0.71, 3.47, 8.26], [8.31, 1.21, 10.9], [0.32, 9.34, 3.65], [3.58, 0.34, 4.41]], "O": [[4.73, 4.42, 6.52], [6.99, 2.65, 4.26], [7.68, 9.01, 6.06], [9.97, 3.88, 7.74], [4.25, 0.75, 8.45], [7.0, 5.36, 3.88], [0.2, 10.8, 2.45], [7.58, 3.06, 10.6], [9.54, 6.73, 5.52], [1.5, 3.09, 1.47], [3.63, 4.47, 1.14], [1.18, 2.49, 6.25], [9.75, 1.65, 5.82], [2.4, 9.65, 9.45], [5.38, 9.36, 8.22], [7.31, 1.12, 1.43], [5.66, 7.72, 1.32], [6.29, 0.73, 10.23], [10.88, 7.68, 10.58], [2.06, 2.17, 9.01], [7.3, 5.33, 9.17], [3.73, 10.15, 5.99], [4.75, 4.61, 3.33], [8.63, 10.33, 10.8], [1.25, 8.31, 4.96], [1.82, 0.0, 7.49], [9.97, 1.97, 0.29], [5.33, 7.78, 5.77], [8.39, 3.49, 2.38], [3.0, 8.14, 7.37], [2.1, 6.67, 9.4], [9.28, 5.11, 0.41], [3.44, 9.52, 3.52], [5.2, 6.39, 8.25], [0.61, 4.18, 9.93], [4.02, 1.96, 0.05], [3.25, 6.84, 0.83], [0.11, 7.8, 7.77], [8.41, 8.27, 8.37], [6.6, 0.36, 6.43], [2.42, 3.78, 3.98], [3.4, 4.43, 9.45], [4.4, 7.16, 3.45], [2.8, 1.28, 2.82], [1.51, 0.57, 0.3], [5.15, 2.45, 2.23], [8.76, 7.07, 2.74], [9.77, 9.21, 4.41], [5.38, 0.27, 4.14], [8.58, 7.6, 0.27], [4.92, 10.47, 1.4], [3.64, 1.9, 5.51], [10.57, 2.26, 2.94], [10.33, 5.25, 2.9], [1.37, 11.01, 4.78], [10.82, 9.83, 9.46], [10.4, 10.36, 6.7], [3.25, 6.19, 5.65], [6.96, 5.84, 6.43], [8.33, 1.16, 8.77], [6.55, 9.16, 3.53], [7.41, 3.0, 7.2], [10.83, 1.6, 8.28], [5.44, 3.04, 8.68], [8.37, 0.42, 4.05], [0.6, 5.59, 1.04], [0.21, 8.06, 2.25], [9.21, 3.97, 4.94], [1.93, 4.57, 7.23], [6.26, 5.04, 1.14]], "Ti": [[5.1, 8.99, 2.51], [6.53, 3.65, 2.87], [2.64, 3.43, 5.71], [0.54, 0.61, 6.25], [9.2, 2.26, 7.44], [1.04, 8.19, 9.19], [1.13, 1.21, 1.89], [5.49, 1.01, 0.86], [7.58, 4.77, 10.9], [3.79, 2.59, 9.48], [3.38, 3.23, 2.47]], "Zr": [[3.22, 8.18, 5.2], [10.54, 3.75, 1.42], [3.29, 6.07, 7.79], [5.28, 5.83, 5.04], [2.19, 5.29, 10.95], [6.33, 1.24, 8.2], [1.05, 0.33, 9.44], [9.73, 8.54, 6.47], [6.45, 7.87, 7.44]]}}, "density": {"method": "The volume that VASP's r²SCAN+rVV10 gave after the learned potential's quench.", "known_error": "It was 4% from the measured density (root mean square) in 45 oxide glasses and dense films.", "g_per_cm3": 4.41}, "thermal_conductivity": {"method": "Calculated by the harmonic theory of Allen and Feldman, in r²SCAN+rVV10 without spin, by our plane-wave PAW DFT code. That relaxed the cell's atoms again at its volume, to 0.003 eV/Å, and found its force constants by perturbation theory, at 500 eV and Γ. They were interpolated to 4×4×4 wavevectors, with the long-ranged forces of the Born charges. A mode's diffusivity sums its couplings to the others by the heat flux, and we gave that sum's delta function a Gaussian's standard deviation of 1.2 meV, which is four spacings of the lower half of the modes. The modes have Bose–Einstein statistics, and the structure is frozen at every temperature. Anharmonicity, the long free paths of sound waves, any electrons' heat and a film's interfaces are left out.", "known_error": "It usually reads low, and it failed its check on films. For about 55 bulk oxide glasses at room temperature, it gave a median 0.8 of the measured value, and 0.65 to 1.1 for eight in ten. About a quarter of those were measured as diffusivities, which we multiplied by our own heat capacities. For 19 oxide and nitride films the median was 0.8 too, but that range was 0.5 to 1.6, and it predicted the changes between one laboratory's films no better than assuming none. In–Zn and In–Ga–Zn oxides read 0.45 to 0.75, and no oxide of Hf or Zr could be checked. Other temperatures are nearly unchecked, and the cold values can be much lower still, as Si₃N₄'s was at 100 K.", "at_300_k_w_per_m_k": 0.887, "along_x_y_and_z_at_300_k_w_per_m_k": [0.857, 0.948, 0.857], "by_temperature_w_per_m_k": {"100 K": 0.428, "150 K": 0.6, "200 K": 0.727, "250 K": 0.82, "300 K": 0.887, "400 K": 0.974, "500 K": 1.02, "600 K": 1.05}}, "dielectric_response": {"method": "Perturbation theory in r²SCAN+rVV10 by our DFT code, on a shifted 2×2×2 mesh, with the ions' part from the harmonic modes at Γ. One soft mode can dominate that part in a cell.", "known_error": "These weren't themselves checked against measurements. In 356 oxide cells both constants were a median 2% above those of a method in VASP, whose static constant erred by about 25% against measured oxides. That one was 1.6 to 1.8 times too high for five of nine films with much La or Zr, and only 0.4 to 0.6 of the four highest measured constants, those of Nb₂O₅, SrTa₂O₆, LaLuO₃ and a bismuth borate.", "electronic_dielectric_constant": 4.73, "static_dielectric_constant": 21.8, "mean_born_charges_e": {"Nb": 6.17, "O": -2.54, "Ti": 4.96, "Zr": 5.47}}, "run_times": ["r²SCAN+rVV10 relaxation, perturbation theory with a field and Allen–Feldman sums in our DFT code (102 atoms): 625 s on 16 vCPUs (AMD EPYC)."]}